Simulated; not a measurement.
{"formula": "K3GdF6", "space_group": "P2_1/c", "property": "relaxed structure and ground state", "method": {"name": "LAK", "program": "VASP 6.6.1", "in_general": "The crystal is relaxed with density functional theory in VASP, a plane-wave PAW code, using LAK, a meta-GGA functional, with spin. DFT starts from a learned potential's guess (PET-MAD or PET-OMat) where that lies near the starting structure, and from the starting structure too where the guess goes far. A few collinear magnetic orders are tried wherever a moment survives, and the relaxation keeps the starting symmetry unless such an order lowers it. All this is at 0 K, for perfectly ordered crystals, without zero-point energy, spin–orbit coupling, a Hubbard U or long-range dispersion forces. VASP gives the energies, forces and stresses, and our own optimiser moves the atoms and the cell, with the stress corrected for the finite cutoff."}, "caution": "Some of these results are doubtful; see the notes after them.", "values": {"volume_Å3_per_atom": 18.52, "density_g_per_cm3": 3.48, "formation_energy_eV_per_atom": -3.612, "band_gap_eV": 6.44, "least_direct_gap_eV": 6.44, "magnetic_order": "ferromagnetic", "net_spin_moment_μB_per_formula_unit": 7.0, "largest_atomic_spin_moment_μB": 6.89}, "structure": {"cell": {"a": 6.311, "b": 6.594, "c": 10.695, "beta": 123.69}, "sites": [["K", "2a", 0, 0, 0], ["K", "4e", 0.2168, 0.0583, 0.7404], ["Gd", "2d", 0.5, 0, 0.5], ["F", "4e", 0.1627, 0.1821, 0.4464], ["F", "4e", 0.2397, 0.7303, 0.4164], ["F", "4e", 0.4022, 0.0708, 0.2695]], "relaxed_in": "LAK", "starting_structure": "a calculated one from the Materials Project", "before_relaxation": {"space_group": "P2_1/c", "cell": {"a": 6.321, "b": 6.611, "c": 10.834, "beta": 124}, "sites": [["K", "2a", 0, 0, 0], ["K", "4e", 0.2217, 0.0571, 0.7424], ["Gd", "2d", 0.5, 0, 0.5], ["F", "4e", 0.1635, 0.1791, 0.448], ["F", "4e", 0.2471, 0.7288, 0.4207], ["F", "4e", 0.3966, 0.0674, 0.2717]]}}, "notes_on_the_results": {"notes": ["Relaxed K₃GdF₆: space group P2_1/c, 20 atoms in the primitive cell, 18.52 Å³ per atom, 3.48 g/cm³", "Neighbours: K1 has 6 F (2 at 2.54, 2 at 2.62 and 2 at 2.63 Å) [KF₆ octahedron, angles 80 to 100°]. K2 has 7 F at 2.61 to 3.08 Å [1 more F at 3.54 Å]. Gd has 6 F (2 at 2.22, 2 at 2.23 and 2 at 2.24 Å) [GdF₆ octahedron, angles 87 to 93°]. F1 has 1 Gd at 2.22 Å and 4 K (2 at 2.54 to 2.63 and 2 at 2.96 to 3.08 Å). F2 has 1 Gd at 2.24 Å and 3 K (1 at 2.62, 1 at 2.63 and 1 at 2.77 Å). F3 has 1 Gd at 2.23 Å and 3 K (1 at 2.61, 1 at 2.62 and 1 at 2.65 Å). The shortest K–K distance is 3.61 Å and K–Gd 3.73 Å.", "Formation energy: −3.612 eV per atom, from bcc K (space group Im-3m), ferromagnetic hcp Gd (space group P6_3/mmc) and F₂ molecules.", "Magnetism: undecided, since the lowest states are too close to rank with confidence. One has opposed spins and no net moment, and the results here are for another, which is ferromagnetic, with a net moment of 7.00 μB per formula unit (μ₀M = 0.441 T). The moments within atomic spheres, whose radii are about 0.4 of each atom's shortest bond and so grow with it, are Gd 6.89 μB.", "This is the lowest state found from eight collinear starts. On the structure relaxed from parallel spins, rougher runs with fewer k-points give the states these energies in meV per Gd, by the share of Gd–Gd pairs that are opposed: half at 6.28 Å, none at 6.31 Å and none at 6.59 Å, −12.0; half at 6.28 Å, all at 6.31 Å and none at 6.59 Å, −9.8; half at 6.28 Å, none at 6.31 Å and all at 6.59 Å, −6.5; all at 6.28 Å, all at 6.31 Å and none at 6.59 Å, −1.4; parallel, 0. With each relaxed and with the full k-points, the best other state (all at 6.28 Å, none at 6.31 Å and none at 6.59 Å) lies within 0.1 meV per Gd of it. The gap depends on the order: in LAK and on the same k-points, the other state, with opposed spins and no net moment, has a gap that is 0.08 eV wider. The list leaves out further states, from −1.4 up.", "The rougher runs and the final ones disagree by far more than their k-points explain, so they probably reached different fillings of the orbitals. So the differences from parallel spins in the list aren't couplings of the spins and aren't counted as such, and the order is in doubt.", "Band gap (LAK): 6.44 eV, direct, at Γ. Both edges belong to the majority spin."], "on_the_method": {"caveats": ["The rougher runs and the final ones disagree by far more than their k-points explain, so they probably reached different fillings of the orbitals. So the differences from parallel spins in the list aren't couplings of the spins and aren't counted as such, and the order is in doubt."]}}, "run_times": {"this_calculation": ["VASP, LAK single point, 6 runs (20 atoms, spin-polarised, light settings): from 17 min (12 k-points) to 80 min (16 k-points) on 4 vCPUs (AMD EPYC), summing to 5.4 h.", "VASP, LAK single point, 11 runs (spin-polarised): from 39 min (40 atoms, 9 k-points, light settings) to 2.7 h (40 atoms, 30 k-points) on 16 vCPUs, summing to 15 h.", "The learned potential PET-OMat, finite-difference Hessian to precondition DFT's relaxation, 3 runs: from 12 s (20 atoms) to 13 s (40 atoms) on 4 vCPUs, summing to 38 s.", "VASP, LAK relaxation, 4 runs (spin-polarised): from 23 min (20 atoms, 18 k-points, 5 steps) to 2.4 h (40 atoms, 9 k-points, 7 steps) on 16 vCPUs (AMD EPYC), summing to 4.4 h.", "VASP, LAK single point with band energies (20 atoms, 60 k-points, bands at 105 k-points, spin-polarised): 1.7 h on 16 vCPUs (AMD EPYC).", "Together these used 356 vCPU-hours."]}}